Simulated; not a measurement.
{"formula": "Sr4Hf3SnO12", "space_group": "P-1", "property": "point defect", "of": {"defect": "Li on Sr's site", "site": ["Sr", "2i", 0.0061, 0.5249, 0.2511]}, "method": {"name": "DD-RSH-CAM supercell at one k-point, with the atoms held where r²SCAN left them after a search in PBEsol, and corrected for its size", "program": "VASP 6.6.1, with our DFT code for the band gap and the permittivities, and pydefect 0.10.1 for the correction", "known_error": "Four deep acceptors' levels were 0.4 to 1.2 eV deeper than measured."}, "notes": ["VASP then ran DD-RSH-CAM on three of the defect's structures and on the perfect cell, with the atoms held. Those are the states that were stable in r²SCAN or might become so, and the hybrid hasn't tested any other charge. The valence-band top is the perfect cell's highest level, moved by r²SCAN's step from its k-point to the true top, and the gap of 7.3 eV is DD-RSH-CAM's by our DFT code. These values leave out spin–orbit coupling, which hardly changes the ground state's gap. DD-RSH-CAM's share of exact exchange falls from 100% at short range to 25% at long range, which is the inverse of the crystal's electronic permittivity, and is half way between at 0.3 Å. Where a band edge is made of d levels whose shell isn't full, DD-RSH-CAM's gap can be far too wide: by 1 to 3 eV in the monoxides from MnO to NiO (Liu et al., 2020, J. Phys.: Condens. Matter 32, 015502). In our tests it is 0.7 eV too wide in TiO₂, whose shell is empty, and in LiCoO₂, whose cobalt has no moment, it is 6.5 eV where HSE06 gives 4.2.", "This Li has no valence electron left to give once the defect's charge is −1, so at +1 the further holes are on the host's atoms. Only the nearest neighbours are listed, so longer bonds may be left out.", "The remaining notes are on the crystal's structure and ground state.", "The gap in r²SCAN is typically 20 to 30% too narrow, by our tests."], "caution": "Some of these results are doubtful; see the notes after them.", "structure": {"cell": {"a": 5.757, "b": 5.779, "c": 8.146, "alpha": 90.03, "beta": 90.02, "gamma": 90.03}, "sites": [["Sr", "2i", 0.0061, 0.5249, 0.2511], ["Sr", "2i", 0.4955, 0.0256, 0.2514], ["Hf", "1a", 0, 0, 0], ["Hf", "1b", 0, 0, 0.5], ["Hf", "1e", 0.5, 0.5, 0], ["Sn", "1h", 0.5, 0.5, 0.5], ["O", "2i", 0.0668, 0.0145, 0.7498], ["O", "2i", 0.215, 0.285, 0.035], ["O", "2i", 0.2227, 0.2787, 0.4638], ["O", "2i", 0.2792, 0.7775, 0.4647], ["O", "2i", 0.2851, 0.7848, 0.0346], ["O", "2i", 0.4323, 0.5134, 0.749]], "relaxed_in": "r²SCAN", "starting_structure": "a guess, made by putting other elements into another crystal's structure, and relaxing or resizing it with learned potentials"}, "values": {"host_band_gap_eV": 7.27, "stable_charges": [1, 0, -1], "transition_levels": [{"charges": "+1/0", "above_valence_band_eV": 1.6, "below_conduction_band_eV": 5.67}, {"charges": "0/-1", "above_valence_band_eV": 1.89, "below_conduction_band_eV": 5.37}]}, "ground_state": {"method": "r²SCAN", "program": "our DFT code", "energy_above_hull_meV_per_atom": 0, "magnetic_order": "none"}, "notes_on_the_results": {"notes": ["Charges from +3 to −1 were calculated, in a supercell of 80 atoms whose images lie 11.5 Å apart. There, at one mean-value k-point, away from Γ, VASP relaxed 16 defect structures with PBEsol, and then, with r²SCAN, the best at each charge that the defect held. A relaxation stops, often at its first step in the second functional, once it is predicted to gain under 4 meV more in the first or 8 meV in the second, and that gain is counted. One that runs out of steps may have up to 50 meV left. The size correction (after Kumagai and Oba) uses a static permittivity of 23 to 28 by axis. Of two sites it is on the one that is lowest at a charge of −1, by 0.00 eV in PBEsol. Its other charges were started only there, and on another site its levels may differ.", "As the Fermi level rises through the gap, the defect's charge goes from +1 to 0, then −1. (+1/0) lies 1.60 eV above the valence-band top and 5.67 eV below the conduction-band bottom. (0/−1) lies 1.89 eV above the valence-band top and 5.37 eV below the conduction-band bottom.", "Counting from the valence-band top, the study from r²SCAN's energies, in HSE06's gap of 5.9 eV, has (+1/0) unsettled at 0.41 eV; (0/−1) at 0.95 eV. That puts (0/−1) 4.98 eV below HSE06's conduction-band bottom. That study's energy at a charge of 0 isn't plain r²SCAN's, whose self-interaction tends to spread a carrier. The trapped hole's energy is taken from its orbital, as calculated in the same structure without that carrier.", "At a charge of −1, it has 4 O at 2.15 to 2.41 Å, where Sr had 8 O at 2.53 to 2.90 Å (of which 5 O are now 3.41 to 3.79 Å away), and lies 0.9 Å off the site. At a charge of 0, with one unpaired electron and 80% of the atoms' spin on one O, it has 3 O at 1.97 to 2.09 Å, where Sr had 8 O at 2.53 to 2.90 Å (of which 6 O are now 2.98 to 3.90 Å away), and lies 1.1 Å off the site. At a charge of +1, it has 4 O at 2.03 to 3.04 Å, where Sr had 8 O at 2.53 to 2.90 Å (of which 4 O are now 3.17 to 3.63 Å away), and lies 0.7 Å off the site, and one O atom has moved 1.4 Å off its site, and two O have formed a bond of 1.52 Å.", "At a charge of +1, DD-RSH-CAM leaves a force of 1.2 eV/Å, net of any in the perfect cell, on an atom, so that state might gain up to some tenths of an eV by relaxing. With self-interaction taken out, the study in r²SCAN traps a hole 0.95 eV from the valence-band top, at a charge of 0. Methods can differ by half an eV or more on such a carrier, even on one structure.", "In the study in r²SCAN, the last hole at a charge of +1 is bound hardly more deeply, if at all, than one that traps itself in the perfect crystal, which gains 0.52 eV with its self-interaction avoided. So it may belong or pass to the host, and that charge may not be stable."]}, "run_times": {"this_property": ["Our DFT code, r²SCAN DFPT permittivity and Born charges with their ground state (20 atoms, 36 k-points, further k-points of its own for the field's response): 21 s on 16 vCPUs (AMD EPYC).", "Our DFT code, RPA@r²SCAN dielectric matrix at one q-point with its ground state (20 atoms, 2 k-points, 1,131 empty bands, 150 eV screening cutoff): 25 s on 16 vCPUs (AMD EPYC).", "Our DFT code, DD-RSH-CAM single point (20 atoms, 24 k-points): 3.4 min on 16 vCPUs (Intel Xeon).", "Our DFT code, DD-RSH-CAM's screened stand-in single point with band energies (20 atoms, 24 k-points, bands at 2 k-points): 3.5 min on 16 vCPUs (Intel Xeon).", "Our DFT code, r²SCAN single point (20 atoms, 36 k-points): 15 s on 4 vCPUs (Intel Xeon).", "Our DFT code, HSE06 single point with band energies (20 atoms, 24 k-points, bands at 2 k-points): 1.9 min on 16 vCPUs (AMD EPYC).", "Our DFT code, r²SCAN single point with band energies (20 atoms, 64 k-points, bands at 4 k-points): 11 s on 16 vCPUs (AMD EPYC).", "Our DFT code, r²SCAN DFPT Γ-point phonons, permittivity and Born charges with their ground state (20 atoms, 36 k-points, further k-points of its own for the field's response): 65 s on 16 vCPUs (AMD EPYC).", "pydefect, finite-size charge corrections, 29 runs: 2 to 4 s each on 4 vCPUs (AMD EPYC), summing to 72 s.", "Its runs, timed or not, include those on the perfect crystal, and the semilocal search for the defect's structures."]}}